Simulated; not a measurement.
{"formula": "AgTeO2(NO3)", "space_group": "Pbcn", "property": "effective masses", "method": {"name": "r²SCAN without spin–orbit coupling or phonons, as the bare bands' conductivity masses, averaged over each edge's carriers at 300 K", "program": "The DFT code and BoltzTraP2 26.3.1", "known_error": "We have no test on bands as narrow as its holes', whose masses depend strongly on the functional, and whose real carriers often hop as small polarons, while in our tests the electrons' masses of 12 semiconductors were 8% off HSE06's."}, "notes": ["A carrier's mass is the harmonic mean over directions.", "The distance to the next band is the least at one k-point, among the states within 0.1 eV of the edge.", "Spin–orbit coupling on its heavy atoms can change the masses markedly.", "Values are capped at 50 mₑ. A heavier mass is only rough, and the interpolation's noise can make it far too light.", "Coordinates of k are in the reciprocal axes of the conventional cell.", "The remaining notes are on the crystal's structure and ground state.", "r²SCAN puts Cu's and Ag's filled d levels too high, so such a compound's gap is typically 0.8 to 1.5 eV too narrow, and can close."], "values": {"electron_mass_mₑ": 1.5, "electron_masses_by_direction_mₑ": {"along c": 0.65, "along a": 2.8, "along b": 22}, "electron_density_of_states_mass_mₑ": 3.3, "effective_density_of_conduction_states_at_300_K_per_cm3": 1.5e+20, "conduction_bottom_at": "near k = (0.48, 0.08, 0)", "distance_to_the_next_conduction_band_eV": 0.0, "hole_mass_mₑ": 3.4, "hole_masses_by_direction_mₑ": {"along a": 1.4, "along c": 5.8, "along b": "over 50"}, "hole_density_of_states_mass_mₑ": 8.9, "effective_density_of_valence_states_at_300_K_per_cm3": 6.6e+20, "valence_top_at": "near k = (0.48, 0.08, 0)", "distance_to_the_next_valence_band_eV": 0.0}, "structure": {"cell": {"a": 5.561, "b": 14.187, "c": 5.316}, "sites": [["Ag", "4c", 0, 0.1168, 0.25], ["N", "4c", 0, 0.7567, 0.25], ["Te", "4c", 0, 0.4381, 0.25], ["O", "4c", 0, 0.846, 0.25], ["O", "8d", 0.144, 0.2864, 0.6113], ["O", "8d", 0.2056, 0.4772, 0.9369]], "relaxed_in": "r²SCAN", "starting_structure": "a measured one from the Crystallography Open Database"}, "ground_state": {"method": "r²SCAN", "program": "dft", "energy_above_hull_meV_per_atom": 15, "magnetic_order": "none"}, "notes_on_the_results": {"notes": ["Holes, whose edge lies at a point near k = (0.48, 0.08, 0): 1.42 mₑ along a, 5.81 along c and 150 along b, with a harmonic mean of 3.39. Their density-of-states mass, with all bands and valleys, is 8.88 mₑ. Two bands meet at the edge."]}, "run_times": {"this_property": ["r²SCAN single point with band energies, 6 runs (32 atoms, 24 k-points): from 12 s (bands at 38 k-points) to 54 s (bands at 320 k-points) on 16 vCPUs (AMD EPYC), summing to 3.8 min.", "r²SCAN single point with band energies (32 atoms, 24 k-points, bands at 1 k-point): 15 s on 4 vCPUs (AMD EPYC).", "BoltzTraP2, band interpolation and Boltzmann transport (32 atoms, 12 bands, 672 irreducible k-points): 19 s on 4 vCPUs (AMD EPYC).", "Together these used 62 vCPU-minutes."]}}